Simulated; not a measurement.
{"formula": "C16H16N2O2", "space_group": "P-1", "property": "orbital make-up of the electronic states", "method": {"name": "r²SCAN+rVV10, with Löwdin's projections of the states", "program": "our DFT code", "known_error": "In our tests on 61 crystals, our DFT code and VASP agreed within 0.05 eV on a centre and 1 point on a share nine times in ten, but another choice of orbitals often changes a share by 10 to 60% of itself, and typically moves a centre by 0.1 eV, or by 0.3 for an early metal's d and 0.7 for a metal's p."}, "notes": ["Our DFT code projects the states on free atoms' orbitals, made orthogonal by Löwdin's method, and our own script averages over energy, so counts and shares are approximate.", "A shell's centre is the mean energy of the middle 80% of its filled states, over all its element's atoms, and its marks are the means around their 10% and 90% points. Its count includes its share of the bonds, so a formally empty shell has one too.", "Energies are from the valence-band top, and states are counted down to −12 eV. A shell may have gaps between its marks, so its centre is a mean and needn't be a level. Weight in a distant band can pull a mark far out, and the centre too.", "The shares of the highest filled and the lowest empty state are means over any states that are degenerate with them. Those within 0.3 eV can differ, since a flatter band nearby can outweigh that state.", "The rest of the states lies in shells that aren't named, such as most elements' outer s, or in no orbital, as between the atoms.", "The remaining notes are on the crystal's structure and ground state.", "In a crystal of molecules, the gap in r²SCAN+rVV10 was typically 35 to 45% narrower than by G₀W₀ in our tests."], "caution": "Some of these results are doubtful; see the notes after them.", "structure": {"cell": {"a": 5.411, "b": 6.603, "c": 9.652, "alpha": 103.08, "beta": 96.65, "gamma": 106.79}, "sites": [["C", "2i", 0.0414, 0.1858, 0.4043], ["C", "2i", 0.058, 0.3589, 0.3254], ["C", "2i", 0.0602, 0.0846, 0.96], ["C", "2i", 0.0893, 0.6843, 0.1772], ["C", "2i", 0.154, 0.4695, 0.8289], ["C", "2i", 0.1661, 0.6289, 0.7551], ["C", "2i", 0.2987, 0.5148, 0.3303], ["C", "2i", 0.3153, 0.6758, 0.2581], ["H", "2i", 0.1076, 0.9697, 0.6571], ["H", "2i", 0.012, 0.7654, 0.4901], ["H", "2i", 0.229, 0.1556, 0.4233], ["H", "2i", 0.3059, 0.907, 0.08], ["H", "2i", 0.3303, 0.4692, 0.8938], ["H", "2i", 0.3559, 0.7503, 0.764], ["H", "2i", 0.478, 0.5084, 0.3891], ["H", "2i", 0.5045, 0.7918, 0.2599], ["O", "2i", 0.2955, 0.1395, 0.9541], ["N", "2i", 0.1229, 0.8441, 0.1005]], "relaxed_in": "r²SCAN+rVV10", "starting_structure": "a measured one from the Crystallography Open Database"}, "values": {"filled_shells": {"C 2p": {"electrons_per_atom": 2.8, "centre_eV": -4.8, "lower_mark_eV": -9.3, "upper_mark_eV": -1.0}, "H 1s": {"electrons_per_atom": 0.7, "centre_eV": -5.67, "lower_mark_eV": -10.0, "upper_mark_eV": -3.0}, "O 2p": {"electrons_per_atom": 4.7, "centre_eV": -3.6, "lower_mark_eV": -7.0, "upper_mark_eV": -0.6}, "N 2p": {"electrons_per_atom": 3.5, "centre_eV": -6.09, "lower_mark_eV": -10.2, "upper_mark_eV": -1.2}}, "shares_within_0.3_eV_of_the_valence_band_top_percent": {"C 2p": 71, "N 2p": 15, "O 2p": 9, "H 1s": 3, "the rest": 1}, "shares_within_0.3_eV_of_the_conduction_band_bottom_percent": {"C 2p": 59, "O 2p": 25, "N 2p": 11, "H 1s": 2, "the rest": 4}, "shares_of_the_highest_filled_state_percent": {"C 2p": 73, "N 2p": 12, "O 2p": 11, "H 1s": 3, "the rest": 1}, "shares_of_the_lowest_empty_state_percent": {"C 2p": 59, "O 2p": 26, "N 2p": 10, "H 1s": 1, "the rest": 4}}, "ground_state": {"method": "r²SCAN+rVV10", "program": "our DFT code", "energy_above_hull_meV_per_atom": 144, "magnetic_order": "none"}, "notes_on_the_results": {"notes": ["What a shell has below the lowest energy that is counted, as in the 2s bands of N, O and F, is left out, so its count can be short. That limit may run through a band here, so the marks and centres of N 2p may depend on it.", "The remaining notes are on the crystal's structure and ground state.", "Its volume ends 8% smaller than in the measured structure from which it began. The calculation leaves out thermal and zero-point expansion."]}, "run_times": {"this_property": ["Our DFT code, r²SCAN+rVV10 single point with density of states (36 atoms, 60 k-points, 594-point k-mesh for the density of states): 39 s on 16 vCPUs (AMD EPYC)."]}}